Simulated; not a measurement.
{"formula": "Sr3Fe2TeO9", "space_group": "P-3c1", "property": "band gap", "method": {"name": "HSE06, without phonons or spin–orbit coupling, but for the values that name the coupling", "program": "dft", "known_error": "In our tests on 44 magnetic insulators of 3d metals, HSE06 missed the measured gap, mostly an edge of absorption, by 0.7 eV on average, and was usually too wide."}, "notes": ["Excitations within a partly filled d shell can absorb light far below this gap.", "That is with the moments along c, and is only an estimate, since a magnet's band edges may be other states in the two methods.", "The remaining notes are on the crystal's structure and ground state.", "r²SCAN+U can choose the wrong magnetic order, or give one to a crystal that really has none."], "values": {"band_gap_eV": 4.06, "gap_type": "direct", "valence_top_at": "Γ", "conduction_bottom_at": "Γ", "least_direct_gap_eV": 4.06, "band_gap_with_spin_orbit_eV": 4.05, "sizes_of_the_largest_moments_within_atomic_spheres_μB": {"Fe": 3.89}}, "structure": {"cell": {"a": 5.596, "c": 13.686}, "sites": [["Sr", "2a", 0, 0, 0.25], ["Sr", "4d", "1/3", "2/3", 0.0886], ["Fe", "4d", "1/3", "2/3", 0.3246], ["Te", "2b", 0, 0, 0], ["O", "6f", 0.4642, 0, 0.25], ["O", "12g", 0.1238, 0.3227, 0.9197]], "relaxed_in": "r²SCAN+U (U = 2.5 eV on Fe)", "starting_structure": "a calculated one from the Open Quantum Materials Database"}, "ground_state": {"method": "r²SCAN+U", "program": "dft", "energy_above_hull_meV_per_atom": 0, "band_gap_eV": 3.05, "band_gap_with_spin_orbit_eV": 3.04, "magnetic_order": "antiferromagnetic"}, "notes_on_the_results": {"notes": ["The gap with spin–orbit coupling is HSE06's, less the 0.01 eV that the coupling takes from the gap in r²SCAN+U on this structure."]}, "run_times": {"this_property": ["HSE06 single point with band energies (30 atoms, 36 k-points, bands at 3 k-points, spin-polarised): 2.0 min on 16 vCPUs (AMD EPYC)."]}}